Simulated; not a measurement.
{"formula": "RbCuZrS3", "space_group": "Cmcm", "property": "effective masses", "method": {"name": "r²SCAN without spin–orbit coupling or phonons, as the bare bands' conductivity masses, averaged over each edge's carriers at 300 K", "program": "The DFT code and BoltzTraP2 26.3.1"}, "notes": ["A carrier's mass is the harmonic mean over directions.", "The distance to the next band is the least at one k-point, among the states within 0.1 eV of the edge.", "The remaining notes are on the crystal's structure and ground state.", "r²SCAN puts Cu's and Ag's filled d levels too high, so such a compound's gap is typically 0.6 to 1.1 eV too narrow, and can close."], "caution": "Some of these results are doubtful; see the notes after them.", "structure": {"cell": {"a": 3.767, "b": 14.742, "c": 9.83}, "sites": [["Rb", "4c", 0, 0.2571, 0.25], ["Cu", "4c", 0, 0.5345, 0.25], ["Zr", "4a", 0, 0, 0], ["S", "4c", 0, 0.9416, 0.25], ["S", "8f", 0, 0.3841, 0.553]], "relaxed_in": "r²SCAN", "starting_structure": "a calculated one from the Alexandria database"}, "values": {"electron_mass_mₑ": 0.92, "electron_masses_by_direction_mₑ": {"along a": 0.33, "along c": 8.3, "along b": 12}, "electron_density_of_states_mass_mₑ": 2.6, "effective_density_of_conduction_states_at_300_K_per_cm3": 1e+20, "conduction_bottom_at": "Γ", "distance_to_the_next_conduction_band_eV": 0.0, "hole_mass_mₑ": 0.69, "hole_masses_by_direction_mₑ": {"along a": 0.32, "along c": 0.85, "along b": 25}, "hole_density_of_states_mass_mₑ": 1.4, "effective_density_of_valence_states_at_300_K_per_cm3": 4e+19, "valence_top_at": "Γ", "distance_to_the_next_valence_band_eV": 0.29}, "ground_state": {"method": "r²SCAN", "program": "dft", "energy_above_hull_meV_per_atom": 0, "magnetic_order": "none"}, "notes_on_the_results": {"notes": ["The gap of these bands, 0.85 eV, is well under HSE06's with spin–orbit coupling, 1.49, so their edges may be other states than the real ones, or have other shapes."], "on_the_method": {"known_error": "These bands' gap is far from HSE06's, which our tests don't cover, and a light band's mass can then be off by a factor of two or more."}}, "run_times": {"this_property": ["r²SCAN single point with band energies, 5 runs (12 atoms, 120 k-points): from 8 s (bands at 64 k-points) to 20 s (bands at 320 k-points) on 16 vCPUs (Intel Xeon), summing to 72 s.", "r²SCAN single point with band energies (12 atoms, 120 k-points, bands at 1 k-point): 16 s on 4 vCPUs (Intel Xeon).", "BoltzTraP2, band interpolation and Boltzmann transport (12 atoms, 4 bands, 430 irreducible k-points): 5 s on 4 vCPUs (AMD EPYC).", "Together these used 21 vCPU-minutes."]}}